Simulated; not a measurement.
{"formula": "La2MgSi3", "space_group": "Fmmm", "property": "Bader charges", "method": {"name": "r²SCAN, with Bader's analysis of the density", "program": "our DFT code", "known_error": "In our tests on over 100 crystals, our DFT code's and VASP's mean charges of an element differed by 0.01 e in the median, and by about 0.3 e at most, in perchlorates, where our DFT code's match a calculation with all the electrons."}, "notes": ["Sites are numbered by element in the order of the structure's list, and are given only where an element's atoms differ by 0.05 e or more.", "A Bader charge is not an oxidation state: in a salt it's usually smaller, and in an alloy it also counts how the atoms share the space.", "Our own script averages the atoms' charges, and gives any maximum of the density on a bond between two like atoms of a non-metal or metalloid to those atoms.", "Electrons between the atoms, as in an electride, count as an atom's unless the density has a maximum there."], "structure": {"cell": {"a": 8.537, "b": 8.887, "c": 14.728}, "sites": [["La", "8f", 0.25, 0.25, 0.25], ["La", "8h", 0, 0.2418, 0], ["Mg", "8i", 0, 0, 0.3349], ["Si", "8i", 0, 0, 0.1617], ["Si", "16n", 0.2422, 0, 0.0805]], "relaxed_in": "r²SCAN", "starting_structure": "a calculated one from the Alexandria database"}, "values": {"mean_charges_e": {"La": 1.31, "Mg": 1.29, "Si": -1.3}, "charges_of_unlike_sites_e": {"La1": 1.26, "La2": 1.35}, "mean_basin_volumes_Å3": {"La": 24.7, "Mg": 8.6, "Si": 27.2}}, "ground_state": {"method": "r²SCAN", "program": "our DFT code", "energy_above_hull_meV_per_atom": 69, "magnetic_order": "none"}, "run_times": {"this_property": ["Our DFT code, r²SCAN single point with Bader charges (12 atoms, 360 k-points): 14 s on 16 vCPUs (AMD EPYC)."]}}